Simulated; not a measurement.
{"formula": "Gd2Al3Ge4", "space_group": "Cmce", "property": "Mössbauer parameters", "of": {"nucleus": "155Gd"}, "method": {"name": "r²SCAN", "program": "dft", "known_error": "In our tests its isomer shifts missed 17 measured ones by 0.02 mm/s on average, of a range of 0.7."}, "notes": ["The parameters are for atoms at rest. Velocities are for the γ ray of 86.5 keV. The coupling is eQVzz, for the ground level's tabulated quadrupole moment Q of +1270 mb (Stone, IAEA, INDC(NDS)-0833, 2021).", "The isomer shift is against a source in SmPd₃, from the density at the nucleus by a straight line that is fitted to the measured shifts of 17 sites. Thirteen of those sites are in closely related silicides, and none is in an oxide. In our tests on three metals, Vzz was 0.4 to 1.6 times the measured one.", "Spin–orbit coupling is left out, which can move the gradients at and beside Gd. In our tests it moved some heavy elements' by next to nothing, and Bi's in Bi₂Se₃ by over half.", "The gradients are those of the magnetic state, whose order, uneven filling of the orbitals or slight distortion can give a site a gradient or an asymmetry that the structure's symmetry forbids.", "The remaining notes are on the crystal's structure and ground state.", "r²SCAN can choose the wrong magnetic order in a metal."], "caution": "Some of these results are doubtful; see the notes after them.", "values": {"sites": {"Gd": {"isomer_shift_mm_per_s": 0.61, "quadrupole_coupling_mm_per_s": 1.05, "Vzz_1e21_V_per_m2": 2.4, "asymmetry": 0.76, "Vzz_axis": "along a"}}}, "structure": {"cell": {"a": 6.039, "b": 14.74, "c": 7.853}, "sites": [["Gd", "8f", 0, 0.1141, 0.4192], ["Al", "4a", 0, 0, 0], ["Al", "8e", 0.25, 0.2842, 0.25], ["Ge", "8e", 0.25, 0.4541, 0.25], ["Ge", "8f", 0, 0.1862, 0.0542]], "relaxed_in": "r²SCAN", "starting_structure": "a calculated one from the Materials Project"}, "ground_state": {"method": "r²SCAN", "program": "dft", "energy_above_hull_meV_per_atom": 45, "magnetic_order": "ferromagnetic", "kind_of_order_is_decided_in_this_method": false}, "notes_on_the_results": {"notes": ["At Gd, a coarser mesh of k-points changes the quadrupole coupling by 0.07 mm/s.", "No hyperfine field is given, since in our tests at Eu and Gd its contact part was 3 to 8 times the whole measured field.", "The remaining notes are on the crystal's structure and ground state.", "The magnetic order is undecided, since the lowest states are too close to rank with confidence."]}, "run_times": {"this_property": ["r²SCAN single point with electric field gradients, 2 runs (18 atoms, spin-polarised): 69 s (300 k-points) and 1.9 min (600 k-points) on 16 vCPUs (AMD EPYC)."]}}